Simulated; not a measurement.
{"material": "P-3m1 PtSe₂(0001) on P-3m1 CaMg₂Sb₂(0001)", "family": "metals on semiconductors and insulators", "design": {"substrate": "CaMg2Sb2", "film": "PtSe2", "fit": 1}, "method": "One abrupt interface between two stoichiometric slabs in vacuum, at 0 K, with the film strained to the substrate. Indices are on the axes of each space group's standard setting. Each crystal was relaxed beforehand in r²SCAN+rVV10 in VASP. The learned potential PET-MAD ranked its faces and endings, and with D3 chose the arrangement, and but for magnetic metals and some other magnets set the film's thinning and inner displacements and each slab's far face, which DFT holds as they are. r²SCAN+rVV10 in our DFT code (PAW, 480 eV, dipole correction) relaxed up to 6 Å on each side of the interface, and the same atoms of each slab alone, for up to three pairs of endings. The values are those of the pair with the highest work of separation less the cost of its two cuts, which is the potential's less what the bare slabs gain in DFT. Band edges are those of the unstrained bulk crystals in HSE06, plus any spin–orbit shift from r²SCAN in VASP, lined up by the atoms' potentials in each slab's middle, and followed to the interface along any field there.", "check_against_measurements": {"summary": "The barriers were compared with published measurements on 249 pairs, whatever face was measured and with a pair's two barriers related by its measured gap, and were 0.45 eV off for electrons and 0.53 for holes (root mean square), with the largest misses on wide gaps. Their differences between two substrates under one metal beat predicting none, though for electrons only narrowly without the gaps of over 5 eV, but those between two metals on one substrate didn't: they were 0.44 eV off against 0.38, though 70% of those measured at 0.2 eV or more had the right sign. The works were compared with those of 62 pairs, mostly from liquid drops on ceramics or glass and then raised by 28% (the median by which the solid metals' calculated surface energies exceed their liquids' measured surface tensions), and were 0.76 J/m² too high on average, most of all on nitrides, SiC and diamond, and their differences were worse than predicting none (1.04 against 0.54 J/m²). The dipole is unchecked. Where two metals' barriers were calculated to differ by 0.65 eV or more, the measured difference was typically a third of that, so a ranking of metals is the calculation's, and may not hold in real contacts. The 25 electron barriers that were calculated at 0.6 eV or less, with 1.5 eV or more for holes, were 0.5 eV too low on average. About a fifth of the library was added after this comparison: most of its magnets, ordered alloys and semimetals, every crystal of over 24 atoms, and those with Pr, Nd or a noble gas. Eleven electron barriers with those metals, seven of them Cr's, were then 0.77 eV off, or 0.43 without Cr on BN, which was 2.2 eV too low. Three more were stopped unfinished.", "properties": {"electron barrier": {"bar": "missed, with an error in a change of substrate of 0.63 eV, against a bar of 0.40 and 1.31 for predicting no change", "least_change_taken_as_resolved": "0.65 eV"}, "hole barrier": {"bar": "missed, with an error in a change of substrate of 0.80 eV, against a bar of 0.40 and 1.71 for predicting no change", "least_change_taken_as_resolved": "0.8 eV"}}, "failed": {"a barrier's change between two metals on one substrate": "an error of 0.44 eV, against a bar of 0.40 and 0.38 for predicting no change", "work of separation": "an error in a change of 1.04 J/m², against a bar of 0.45 and 0.54 for predicting no change"}}, "known_limit": "Against measurements of liquid metals on crystals with a gap, this method's works of separation did worse than predicting no change. They are those of ideal, clean faces, and can be many times the measured ones, above all on diamond, SiC and nitrides.", "warnings": ["Nothing tests how far the two crystals would react in time, or whether this interface could be grown. Other faces, endings or oxygen contents can give very different values."], "caution": "Some of these results are doubtful; see the notes after them.", "substrate": {"formula": "CaMg2Sb2", "space_group": "P-3m1", "lattice_lengths_A": [4.652, 4.652, 7.538], "face": "(0001)", "cells_in_the_ending": 1, "outer_planes_before_relaxing": "Mg, Sb at 0.9 Å, Ca at 2.8 Å", "on_the_relaxed_bare_face": "each element's outermost atom lies at a depth of 0.0 Å for Mg, 0.6 Å for Sb and 2.6 Å for Ca", "hse06_gap_eV": 1.17, "r2scan_rvv10_gap_without_spin_orbit_coupling_eV": 1.15, "spin_orbit_coupling_included": true, "bare_ionisation_energy_eV": 3.88, "bare_electron_affinity_eV": 2.71}, "film": {"formula": "PtSe2", "space_group": "P-3m1", "lattice_lengths_A": [3.73, 3.73, 5.346], "face": "(0001)", "cells_in_the_ending": 1, "outer_planes_before_relaxing": "Se, Pt at 1.3 Å, Se at 2.6 Å", "on_the_relaxed_bare_face": "each element's outermost atom lies at a depth of 0.0 Å for Se and 1.4 Å for Pt", "note": "The lattice lengths are the unstrained crystal's, and the bare levels the strained film's.", "bare_work_function_eV": 5.0}, "fit": "12 cells of PtSe₂(0001) on 7 of CaMg₂Sb₂(0001), with [01-10] along [5-4-10], in 131.2 Å² and 213 atoms; the film is strained by −4.8% and −4.8% in the plane and +7.5% along its normal", "values": {"electron_barrier_eV": 1.33, "hole_barrier_eV": -0.15, "work_of_separation_J_per_m2": 0.47, "shortest_distance_across_A": 2.66, "interface_dipole_eV": 0.97}, "standard_errors": {"electron_barrier_eV": 0.34, "hole_barrier_eV": 0.34, "interface_dipole_eV": 0.34}, "definitions": {"electron_barrier_eV": "The substrate's conduction edge less the Fermi level.", "hole_barrier_eV": "The Fermi level less the substrate's valence edge.", "work_of_separation_J_per_m2": "The energy to part the interface into two relaxed slabs, with the film still strained.", "shortest_distance_across_A": "The shortest distance between an atom of the substrate and one of the film.", "interface_dipole_eV": "How far joining raises the film's levels against the substrate's, from where a common vacuum level puts them.", "standard_errors": "Rough allowances for tied endings, a field in a slab, charge in r²SCAN's bands or a semimetal's gap on the k-mesh. They aren't statistical, and leave out the method's own error."}, "search": ["the learned potential PET-MAD, with D3's dispersion, relaxed 32 placings, and has a work of separation of 0.67 J/m² for this one", "CaMg₂Sb₂ ends, before relaxing and in one cell of its face, in Mg, Sb at 0.9 Å, Ca at 2.8 Å", "PtSe₂ ends, before relaxing and in one cell of its face, in Se, Pt at 1.3 Å, Se at 2.6 Å"], "other_endings": [], "bonding": "shortest distance across 2.66 Å (Se–Mg, the film's atom first); contacts within 1.17 times their covalent radii and 0.7 Å of both atoms' shortest: Se–Mg 5.3 per nm² at 2.66–2.91 Å", "structure": {"cell_A": [[-2.326, 12.086, 0.0], [-9.304, -8.057, 0.0], [0.0, 0.0, 50.4]], "symbols": "Mg Sb Ca Sb Mg Mg Sb Ca Sb Mg Mg Sb Ca Sb Mg Mg Sb Ca Sb Mg Mg Sb Ca Sb Mg Mg Sb Ca Sb Mg Mg Sb Ca Sb Mg Mg Sb Ca Sb Mg Mg Sb Ca Sb Mg Mg Sb Ca Sb Mg Mg Sb Ca Sb Mg Mg Sb Ca Sb Mg Mg Sb Ca Sb Mg Mg Sb Ca Sb Mg Mg Sb Ca Sb Mg Mg Sb Ca Sb Mg Mg Sb Ca Sb Mg Mg Sb Ca Sb Mg Mg Sb Ca Sb Mg Mg Sb Ca Sb Mg Mg Sb Ca Sb Mg Se Pt Se Se Pt Se Se Pt Se Se Pt Se Se Pt Se Se Pt Se Se Pt Se Se Pt Se Se Pt Se Se Pt Se Se Pt Se Se Pt Se Se Pt Se Se Pt Se Se Pt Se Se Pt Se Se Pt Se Se Pt Se Se Pt Se Se Pt Se Se Pt Se Se Pt Se Se Pt Se Se Pt Se Se Pt Se Se Pt Se Se Pt Se Se Pt Se Se Pt Se Se Pt Se Se Pt Se Se Pt Se Se Pt Se Se Pt Se Se Pt Se Se Pt Se", "substrate_atoms": 105, "positions_from_the_learned_potential_A": [[-4.65, -2.68, 6.62], [-6.98, -1.34, 7.22], [-6.97, -4.03, 9.17], [-4.65, -2.69, 11.0], [-6.98, -1.34, 11.93], [-4.65, -2.69, 13.91], [-6.98, -1.34, 14.83], [-6.98, -4.03, 16.69], [-4.65, -2.69, 18.54], [-6.98, -1.34, 19.46], [-4.65, -2.69, 21.44], [-6.98, -1.34, 22.33], [-6.97, -4.06, 24.2], [-4.65, -2.67, 25.94], [-6.98, -1.36, 26.77], [-6.98, 1.35, 6.62], [-9.3, 2.69, 7.22], [-9.3, 0.0, 9.17], [-6.98, 1.34, 11.0], [-9.3, 2.69, 11.93], [-6.98, 1.34, 13.91], [-9.3, 2.69, 14.83], [-9.3, -0.0, 16.69], [-6.98, 1.34, 18.54], [-9.3, 2.69, 19.46], [-6.98, 1.34, 21.44], [-9.31, 2.69, 22.34], [-9.34, -0.0, 24.21], [-7.02, 1.32, 25.97], [-9.32, 2.63, 26.93], [-2.33, 1.35, 6.62], [-4.65, 2.69, 7.22], [-4.65, 0.0, 9.17], [-2.33, 1.34, 11.0], [-4.65, 2.69, 11.93], [-2.33, 1.34, 13.91], [-4.65, 2.69, 14.83], [-4.65, -0.0, 16.69], [-2.33, 1.34, 18.54], [-4.65, 2.69, 19.46], [-2.33, 1.34, 21.44], [-4.65, 2.69, 22.34], [-4.64, 0.02, 24.21], [-2.33, 1.35, 26.06], [-4.72, 2.63, 26.94], [-4.65, 5.38, 6.62], [-6.98, 6.72, 7.22], [-6.97, 4.03, 9.17], [-4.65, 5.37, 11.0], [-6.98, 6.71, 11.93], [-4.65, 5.37, 13.91], [-6.98, 6.71, 14.83], [-6.98, 4.03, 16.69], [-4.65, 5.37, 18.54], [-6.98, 6.71, 19.46], [-4.65, 5.37, 21.44], [-6.97, 6.71, 22.34], [-6.97, 4.03, 24.25], [-4.65, 5.36, 26.1], [-6.98, 6.78, 26.92], [-9.31, 5.38, 6.62], [-9.3, -5.37, 7.22], [-11.63, 4.03, 9.17], [-9.3, 5.37, 11.0], [-9.3, -5.37, 11.93], [-9.3, 5.37, 13.91], [-9.3, -5.37, 14.83], [0.0, 0.0, 16.69], [-9.3, 5.37, 18.54], [-9.3, -5.37, 19.46], [-9.3, 5.37, 21.44], [-9.31, -5.38, 22.34], [-11.63, 4.02, 24.25], [-9.28, 5.35, 26.05], [-9.25, -5.36, 26.91], [-9.31, -2.68, 6.62], [-2.33, 6.72, 7.22], [-2.32, 4.03, 9.17], [-9.3, -2.69, 11.0], [-2.33, 6.71, 11.93], [-9.3, -2.69, 13.91], [-2.33, 6.71, 14.83], [-2.33, 4.03, 16.69], [-9.3, -2.69, 18.54], [-2.33, 6.71, 19.46], [-9.3, -2.69, 21.44], [-2.33, 6.71, 22.34], [-2.34, 4.01, 24.25], [-9.29, -2.72, 25.95], [-2.27, 6.67, 26.95], [-2.33, 9.4, 6.62], [-2.33, -1.34, 7.22], [-4.65, 8.06, 9.17], [-2.33, 9.4, 11.0], [-2.33, -1.34, 11.93], [-2.33, 9.4, 13.91], [-2.33, -1.34, 14.83], [-4.65, 8.06, 16.69], [-2.33, 9.4, 18.54], [-2.33, -1.34, 19.46], [-2.33, 9.4, 21.44], [-2.32, -1.35, 22.34], [-4.64, 8.04, 24.24], [-2.35, 9.38, 26.06], [-2.38, -1.32, 26.91], [-2.71, 4.54, 43.78], [-3.1, 6.55, 42.35], [-1.16, 5.88, 40.95], [-2.72, 4.54, 38.08], [-3.1, 6.56, 36.66], [-1.16, 5.88, 35.25], [-2.67, 4.55, 32.49], [-3.1, 6.58, 31.1], [-1.28, 5.95, 29.55], [-7.36, 0.51, 43.78], [-7.75, 2.52, 42.35], [-5.81, 1.85, 40.95], [-7.37, 0.51, 38.08], [-7.75, 2.53, 36.66], [-5.81, 1.86, 35.25], [-7.31, 0.49, 32.26], [-7.71, 2.57, 30.94], [-5.7, 1.96, 29.55], [-3.87, 1.18, 43.78], [-4.26, 3.2, 42.35], [-2.32, 2.52, 40.95], [-3.88, 1.19, 38.08], [-4.26, 3.2, 36.66], [-2.33, 2.53, 35.25], [-3.87, 1.08, 32.36], [-4.24, 3.2, 31.12], [-2.37, 2.56, 29.58], [-0.38, 1.85, 43.78], [-0.77, 3.87, 42.35], [-8.14, -4.86, 40.95], [-0.39, 1.86, 38.08], [-0.78, 3.87, 36.66], [-8.14, -4.86, 35.25], [-0.41, 1.87, 32.31], [-0.81, 3.9, 30.95], [-8.25, -4.88, 29.46], [-8.52, -2.85, 43.78], [-8.91, -0.83, 42.35], [-6.97, -1.5, 40.95], [-8.53, -2.84, 38.08], [-8.92, -0.83, 36.66], [-6.98, -1.5, 35.25], [-8.51, -2.77, 32.26], [-8.9, -0.77, 30.83], [-6.98, -1.47, 29.42], [-5.04, -2.18, 43.78], [-5.42, -0.16, 42.35], [-3.48, -0.83, 40.95], [-5.04, -2.17, 38.08], [-5.43, -0.16, 36.66], [-3.49, -0.83, 35.25], [-5.08, -2.19, 32.24], [-5.39, -0.17, 30.83], [-3.39, -0.88, 29.46], [-3.87, 10.58, 43.78], [-1.93, 0.51, 42.35], [-2.32, 11.92, 40.95], [-3.88, 10.59, 38.08], [-1.94, 0.51, 36.66], [-2.33, 11.93, 35.25], [-3.87, 10.56, 32.3], [-1.92, 0.5, 30.91], [-2.33, 11.93, 29.44], [-8.52, 6.55, 43.78], [-6.58, -3.52, 42.35], [-6.97, 7.9, 40.95], [-8.53, 6.56, 38.08], [-6.59, -3.52, 36.66], [-6.98, 7.9, 35.25], [-8.62, 6.62, 32.33], [-6.63, -3.51, 30.81], [-6.96, 7.78, 29.53], [-5.04, 7.22, 43.78], [-5.42, 9.24, 42.35], [-3.48, 8.57, 40.95], [-5.04, 7.23, 38.08], [-5.43, 9.24, 36.66], [-3.49, 8.57, 35.25], [-5.07, 7.27, 32.45], [-5.42, 9.2, 30.91], [-3.47, 8.51, 29.55], [-1.55, 7.9, 43.78], [-1.93, 9.91, 42.35], [-9.3, 1.18, 40.95], [-1.55, 7.9, 38.08], [-1.94, 9.91, 36.66], [-9.3, 1.18, 35.25], [-10.76, -0.09, 32.35], [-1.92, 9.94, 30.89], [-9.28, 1.31, 29.46], [-9.69, 3.2, 43.78], [-10.07, 5.21, 42.35], [-8.14, 4.54, 40.95], [-9.69, 3.2, 38.08], [-10.08, 5.21, 36.66], [-8.14, 4.54, 35.25], [-9.68, 3.23, 32.3], [-10.11, 5.23, 30.89], [-8.11, 4.57, 29.55], [-6.2, 3.87, 43.78], [-6.58, 5.88, 42.35], [-4.65, 5.21, 40.95], [-6.2, 3.87, 38.08], [-6.59, 5.88, 36.66], [-4.65, 5.21, 35.25], [-6.23, 3.86, 32.47], [-6.61, 5.88, 31.08], [-4.64, 5.21, 29.73]], "relaxed_positions_A": [[-4.65, -2.68, 6.62], [-6.98, -1.34, 7.22], [-6.97, -4.03, 9.17], [-4.65, -2.69, 11.0], [-6.98, -1.34, 11.93], [-4.65, -2.69, 13.91], [-6.98, -1.34, 14.83], [-6.98, -4.03, 16.69], [-4.65, -2.69, 18.54], [-6.98, -1.34, 19.46], [-4.65, -2.69, 21.44], [-6.98, -1.34, 22.35], [-6.97, -4.05, 24.2], [-4.64, -2.67, 26.0], [-6.98, -1.35, 26.75], [-6.98, 1.35, 6.62], [-9.3, 2.69, 7.22], [-9.3, 0.0, 9.17], [-6.98, 1.34, 11.0], [-9.3, 2.69, 11.93], [-6.98, 1.34, 13.91], [-9.3, 2.69, 14.83], [-9.3, 0.0, 16.69], [-6.98, 1.34, 18.54], [-9.3, 2.69, 19.46], [-6.98, 1.34, 21.44], [-9.3, 2.69, 22.35], [-9.33, 0.0, 24.2], [-7.01, 1.33, 26.01], [-9.32, 2.65, 26.92], [-2.33, 1.35, 6.62], [-4.65, 2.69, 7.22], [-4.65, 0.0, 9.17], [-2.33, 1.34, 11.0], [-4.65, 2.69, 11.93], [-2.33, 1.34, 13.91], [-4.65, 2.69, 14.83], [-4.65, 0.0, 16.69], [-2.33, 1.34, 18.54], [-4.65, 2.69, 19.46], [-2.33, 1.34, 21.44], [-4.65, 2.69, 22.35], [-4.64, 0.02, 24.2], [-2.32, 1.36, 26.07], [-4.7, 2.64, 26.93], [-4.65, 5.38, 6.62], [-6.98, 6.72, 7.22], [-6.97, 4.03, 9.17], [-4.65, 5.37, 11.0], [-6.98, 6.71, 11.93], [-4.65, 5.37, 13.91], [-6.98, 6.71, 14.83], [-6.98, 4.03, 16.69], [-4.65, 5.37, 18.54], [-6.98, 6.71, 19.46], [-4.65, 5.37, 21.44], [-6.97, 6.71, 22.35], [-6.97, 4.03, 24.22], [-4.65, 5.36, 26.12], [-6.98, 6.76, 26.9], [-9.31, 5.38, 6.62], [-9.3, -5.37, 7.22], [-11.63, 4.03, 9.17], [-9.3, 5.37, 11.0], [-9.3, -5.37, 11.93], [-9.3, 5.37, 13.91], [-9.3, -5.37, 14.83], [0.0, 0.0, 16.69], [-9.3, 5.37, 18.54], [-9.3, -5.37, 19.46], [-9.3, 5.37, 21.44], [-9.31, -5.37, 22.36], [-11.63, 4.02, 24.22], [-9.28, 5.35, 26.06], [-9.26, -5.38, 26.89], [-9.31, -2.68, 6.62], [-2.33, 6.72, 7.22], [-2.32, 4.03, 9.17], [-9.3, -2.69, 11.0], [-2.33, 6.71, 11.93], [-9.3, -2.69, 13.91], [-2.33, 6.71, 14.83], [-2.33, 4.03, 16.69], [-9.3, -2.69, 18.54], [-2.33, 6.71, 19.46], [-9.3, -2.69, 21.44], [-2.33, 6.71, 22.35], [-2.34, 4.03, 24.23], [-9.29, -2.71, 26.01], [-2.28, 6.69, 26.94], [-2.33, 9.4, 6.62], [-2.33, -1.34, 7.22], [-4.65, 8.06, 9.17], [-2.33, 9.4, 11.0], [-2.33, -1.34, 11.93], [-2.33, 9.4, 13.91], [-2.33, -1.34, 14.83], [-4.65, 8.06, 16.69], [-2.33, 9.4, 18.54], [-2.33, -1.34, 19.46], [-2.33, 9.4, 21.44], [-2.32, -1.35, 22.35], [-4.64, 8.04, 24.22], [-2.34, 9.39, 26.07], [-2.35, -1.32, 26.89], [-2.72, 4.56, 43.96], [-3.11, 6.57, 42.54], [-1.17, 5.9, 41.13], [-2.73, 4.56, 38.26], [-3.11, 6.57, 36.84], [-1.17, 5.9, 35.43], [-2.66, 4.56, 32.5], [-3.1, 6.58, 31.12], [-1.27, 5.93, 29.56], [-7.37, 0.53, 43.96], [-7.76, 2.54, 42.54], [-5.82, 1.87, 41.13], [-7.38, 0.53, 38.26], [-7.76, 2.54, 36.84], [-5.82, 1.87, 35.43], [-7.32, 0.48, 32.24], [-7.73, 2.56, 30.95], [-5.73, 1.96, 29.55], [-3.88, 1.2, 43.96], [-4.27, 3.21, 42.54], [-2.33, 2.54, 41.13], [-3.89, 1.2, 38.26], [-4.28, 3.22, 36.84], [-2.34, 2.54, 35.43], [-3.88, 1.08, 32.36], [-4.25, 3.2, 31.13], [-2.37, 2.57, 29.61], [-0.39, 1.87, 43.96], [-0.78, 3.89, 42.54], [-8.15, -4.84, 41.13], [-0.4, 1.87, 38.26], [-0.79, 3.89, 36.84], [-8.15, -4.84, 35.43], [-0.39, 1.88, 32.32], [-0.8, 3.9, 30.96], [-8.24, -4.88, 29.47], [-8.53, -2.83, 43.96], [-8.92, -0.81, 42.54], [-6.98, -1.49, 41.13], [-8.54, -2.83, 38.26], [-8.93, -0.81, 36.84], [-6.99, -1.48, 35.43], [-8.49, -2.77, 32.24], [-8.91, -0.78, 30.83], [-6.98, -1.47, 29.41], [-5.05, -2.16, 43.96], [-5.43, -0.14, 42.54], [-3.49, -0.81, 41.13], [-5.05, -2.15, 38.26], [-5.44, -0.14, 36.84], [-3.5, -0.81, 35.43], [-5.09, -2.17, 32.23], [-5.4, -0.16, 30.82], [-3.4, -0.86, 29.46], [-3.88, 10.6, 43.96], [-1.94, 0.53, 42.54], [-2.33, 11.94, 41.13], [-3.89, 10.6, 38.26], [-1.95, 0.53, 36.84], [-2.34, 11.94, 35.43], [-3.88, 10.57, 32.31], [-1.93, 0.51, 30.93], [-2.33, 11.94, 29.47], [-8.53, 6.57, 43.96], [-6.6, -3.5, 42.54], [-6.98, 7.91, 41.13], [-8.54, 6.57, 38.26], [-6.6, -3.5, 36.84], [-6.99, 7.92, 35.43], [-8.62, 6.64, 32.33], [-6.61, -3.51, 30.81], [-6.95, 7.81, 29.53], [-5.05, 7.24, 43.96], [-5.43, 9.26, 42.54], [-3.49, 8.59, 41.13], [-5.05, 7.25, 38.26], [-5.44, 9.26, 36.84], [-3.5, 8.59, 35.43], [-5.07, 7.29, 32.46], [-5.42, 9.22, 30.92], [-3.47, 8.52, 29.57], [-1.56, 7.91, 43.96], [-1.94, 9.93, 42.54], [-9.31, 1.2, 41.13], [-1.56, 7.92, 38.26], [-1.95, 9.93, 36.84], [-9.31, 1.2, 35.43], [-10.76, -0.09, 32.35], [-1.92, 9.94, 30.91], [-9.29, 1.3, 29.46], [-9.7, 3.21, 43.96], [-10.08, 5.23, 42.54], [-8.15, 4.56, 41.13], [-9.7, 3.22, 38.26], [-10.09, 5.23, 36.84], [-8.15, 4.56, 35.43], [-9.69, 3.23, 32.31], [-10.1, 5.23, 30.91], [-8.11, 4.58, 29.56], [-6.21, 3.89, 43.96], [-6.6, 5.9, 42.54], [-4.66, 5.23, 41.13], [-6.21, 3.89, 38.26], [-6.6, 5.9, 36.84], [-4.66, 5.23, 35.43], [-6.24, 3.86, 32.48], [-6.61, 5.9, 31.08], [-4.64, 5.22, 29.76]], "largest_force_eV_per_A": 0.017}, "notes_on_the_results": {"warnings": ["The Fermi level has reached r²SCAN's own valence band, whose carriers hold it back, so the barriers are less sure. The edges are read just behind the relaxed atoms.", "A negative barrier's size isn't reliable, since the edges were corrected after the charge had settled, and the k-mesh misses the band's extremum. It means that there is little or no barrier, and that the other is about the gap.", "PtSe₂ has few states at its Fermi level, which its faces, strain or doping can therefore move, and it's calculated without spin–orbit coupling. On this k-mesh its slab shows a gap of 0.67 eV, within which that level is unsure, and the standard errors allow half of it.", "The calculated cell of PtSe₂ differs in shape from its measured one by over 5%, so the fit and the strains may not be the real crystal's."]}, "run_times": ["structure search with the learned potential PET-MAD and D3 (213 atoms): 177 s on 16 vCPUs (Intel Xeon).", "r²SCAN+rVV10 potentials and edges of a bulk crystal in our DFT code (5 atoms): 6 s on 16 vCPUs (Intel Xeon).", "HSE06 band edges of a bulk crystal in our DFT code (5 atoms): 7 s on 16 vCPUs (AMD EPYC).", "r²SCAN+rVV10 relaxation of a slab in our DFT code, 3 runs (105 to 213 atoms): 117 to 2,738 s each on 16 vCPUs (Intel Xeon).", "r²SCAN+rVV10 single point of a slab in our DFT code (213 atoms): 818 s on 60 vCPUs (AMD EPYC).", "r²SCAN+rVV10 single point of a slab in our DFT code, 2 runs (105 to 108 atoms): 459 to 544 s each on 16 vCPUs (Intel Xeon)."]}